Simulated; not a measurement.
{"formula": "Sc3Al4Si2", "space_group": "P-62m", "property": "relaxed structure and formation energy", "method": {"name": "r²SCAN", "program": "dft", "known_error": "On alloys and other crystals with few anions or none in our tests, it missed measured formation enthalpies by 0.05 eV per atom and volumes by 1.5% on average. Its competing phases and elements may have used any of our builds. Put on one zero, their energies agreed within 0.13 meV per atom in nine of ten, but about one magnetic run in fifty ended in another state."}, "notes": ["A learned potential took the relaxation's first steps, and DFT finished it. No distortion of lower symmetry was looked for, except any that an order of spins or orbitals brings, so the crystal may be unstable against one.", "The hull is built from a list of measured and predicted phases of these elements, in the same method. Most of those were relaxed by a learned potential and then loosely by DFT, which in a few left the potential's cell as it was.", "In our tests the cohesive energies of 22 transition metals missed by 0.4 eV per atom on average, and a compound carries its elements' errors in proportion.", "The states at the Fermi level are averaged over about 0.1 eV.", "A label such as Al1 counts that element's sites, in the structure's order.", "The formation energy is relative to hcp Sc (ferromagnetic in r²SCAN, unlike the real metal; the moments lower that metal by about 40 meV per Sc atom), fcc Al and diamond Si.", "Our list of phases has no other structure of this formula, so none was compared."], "values": {"formation_energy_eV_per_atom": -0.539, "energy_above_hull_meV_per_atom": 86, "cohesive_energy_eV_per_atom": 4.51, "band_gap_eV": 0.0, "states_at_fermi_level_per_eV_per_atom": 0.52, "unenhanced_sommerfeld_coefficient_mJ_per_K2_per_mol_of_atoms": 1.23, "density_g_per_cm3": 3.15, "volume_Å3_per_atom": 17.52, "magnetic_order": "none", "dimensions_of_bonding": 3, "is_polar": false, "nearest_neighbours_Å": {"Al–Si": 2.56, "Al–Al": 2.64, "Sc–Al": 2.74}, "neighbours": {"Sc": "7 Al (1 at 2.74, 2 at 3.03 and 4 at 3.10 Å), 4 Si at 2.86 Å and 4 Sc at 3.59 Å", "Al1": "6 Al at 2.64 Å and 3 Sc at 2.74 Å", "Al2": "2 Si at 2.56 Å, 4 Al (2 at 2.64 and 2 at 3.04 Å) and 6 Sc (2 at 3.03 and 4 at 3.10 Å)", "Si": "3 Al at 2.56 Å and 6 Sc at 2.86 Å"}, "shortest_distances_of_other_pairs_Å": {"Si–Si": 3.93}, "lowest_mixture_of_other_formulas": [{"formula": "Sc2AlSi2", "space_group": "P4/mbm", "share_of_atoms": 0.556, "formation_energy_eV_per_atom": -0.739, "structure_is_from": "the Materials Project"}, {"formula": "ScAl3", "space_group": "Pm-3m", "share_of_atoms": 0.444, "formation_energy_eV_per_atom": -0.481, "structure_is_from": "the Materials Project"}], "energy_above_that_mixture_meV_per_atom": 86}, "structure": {"cell": {"a": 6.805, "c": 3.932}, "sites": [["Sc", "3f", 0.4022, 0, 0], ["Al", "1a", 0, 0, 0], ["Al", "3g", 0.7417, 0, 0.5], ["Si", "2d", "1/3", "2/3", 0.5]], "relaxed_in": "r²SCAN", "before_relaxation": {"source": "a calculated one from the Alexandria database", "space_group": "P-62m", "cell": {"a": 6.849, "c": 3.915}, "sites": [["Sc", "3f", 0.399, 0, 0], ["Al", "1a", 0, 0, 0], ["Al", "3g", 0.7386, 0, 0.5], ["Si", "2d", "1/3", "2/3", 0.5]]}}, "notes_on_the_results": {"notes": ["No lower state came from starting with parallel or opposed spins."]}, "run_times": {"relaxation_and_ground_state": ["The learned potential PET-MAD, first guess at the structure, which DFT may not use (9 atoms): 14 s on 4 vCPUs (AMD EPYC).", "r²SCAN single point, 11 runs: from 10 s (9 atoms, 243 k-points, light settings) to 45 s (9 atoms, 243 k-points, spin-polarised, light settings) on 4 vCPUs (Intel Xeon), summing to 4.2 min.", "r²SCAN single point, 3 runs (18 atoms, spin-polarised, light settings): from 14 s (162 k-points) to 19 s (180 k-points) on 16 vCPUs (Intel Xeon), summing to 50 s.", "r²SCAN relaxation (9 atoms, 360 k-points, 5 steps): 31 s on 4 vCPUs (Intel Xeon).", "r²SCAN relaxation (9 atoms, 832 k-points, 4 steps): 18 s on 16 vCPUs (Intel Xeon).", "r²SCAN single point with band energies (9 atoms, 360 k-points, bands at 144 k-points): 8 s on 16 vCPUs (Intel Xeon).", "Together these used 40 vCPU-minutes."]}}